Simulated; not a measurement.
{"material": "amorphous SiO₂/largely crystalline HfO₂ with an oxide layer of 50% Sm and 50% Sr", "family": "dipole layers between amorphous silica and largely crystalline hafnia", "design": {"dopant": "Sm", "codopant": "Sr", "share": 50}, "added_cations_1e14_per_cm2": {"Sm": 3.63, "Sr": 3.63}, "method": "Learned potentials made this structure. NEP89 quenched the two films, and PET-MAD relaxed them, and then, with every mass set to 25 u, melted the middle of the stack at 5000 K, held it at 3200 K for 4.5 ps, cooled it to 1400 K in 9 ps and then to 100 K, and relaxed it. r²SCAN in our DFT code at 500 eV (PAW, Γ point, dipole correction) then relaxed it for up to 12 steps, towards 0.12 eV/Å. Atoms tagged 0 stayed where the potentials put them, and those tagged 2 moved as one body. The undoped stacks' and crystalline oxides' values were calculated beforehand in our DFT code, with the same PAW files. A threshold shift is the vacuum step of a blank, which is the same stack with a layer of HfO₂, less this stack's. The learned potential is poor for open 4f shells, so it melted Y in place of Sm, and only the DFT relaxation tells the two apart. There Sm is trivalent, with its 4f electrons held in the core, so their levels are left out of the gap.", "check_against_measurements": "This method missed its check: for six elements, differences between mean shifts were 0.32 V off, where 0.25 was allowed and predicting no change gives 0.44. That supports a large change's direction, and not its size. The other quantities are unchecked. No measured shift was compared for Sm. Measured with Sr alone, in other stacks: the most negative of five caps of unknown dose (Kirsch et al., Applied Physics Letters, 2008), whose shifts were 0.25 to 0.6 V in size (Sivasubramani et al., VLSI Symposium 2007).", "limits": "There is no silicon channel, gate metal or fixed charge, and the layer was put at the interface by hand. The potentials have no explicit long-range electrostatics. PET-MAD's energies favour large dipoles more than r²SCAN's do, so it probably exaggerates differences between layers. The slab's free faces can set its gap. The melt's height is fixed by an assumed volume for each oxide, which the added thickness mostly repeats.", "note": "This is one small glass. Its step scatters from glass to glass by 0.6 to 1.2 V, depending on the layer, so only the mean of many is a prediction. A state's shares are as our DFT code divides it among the atoms, and another division would give other shares.", "caution": "Some of these results are doubtful; see the notes after them.", "zero_of_the_shifts": "The blank only adds HfO₂ to HfO₂, which should shift nothing, yet its vacuum step lies 0.26 ± 0.05 V from that of the stack with no layer, for an unknown cause. So the zero of these shifts is unsure by about that much, and those from the blank were mostly more negative than the measured ones.", "threshold_shift_of_all_cells_V": {"mean": -0.923, "standard_error": 0.067, "cells": 128, "mean_from_the_stack_with_no_layer": -0.659}, "r2SCAN": {"vacuum_step_hafnia_less_silica_eV": -0.141, "slab_gap_eV": 4.024, "highest_filled_state_shares": {"O": 0.95, "Si": 0.0, "Hf": 0.04, "Sm": 0.0, "Sr": 0.0}, "lowest_empty_state_shares": {"O": 0.64, "Si": 0.1, "Hf": 0.03, "Sm": 0.08, "Sr": 0.15}, "threshold_shift_V": -1.536, "largest_force_left_eV_per_angstrom": 0.089, "dopants": {"Sm": {"effective_coordination_number": 5.08, "oxygen_bond_angstrom": 2.304, "share_of_its_oxygens_on_Si": 0.47, "share_of_its_oxygens_on_Hf": 0.58}, "Sr": {"effective_coordination_number": 4.62, "oxygen_bond_angstrom": 2.531, "share_of_its_oxygens_on_Si": 0.44, "share_of_its_oxygens_on_Hf": 0.62}}, "Si_O_Si_bridges": 43, "oxygens_on_one_Si": 10, "O_O_bonds": 0}, "structure_from_the_learned_potentials": {"cell_angstrom": [10.5, 10.5, 29.0], "elements": "O O O O Si O O Si Si Si O O Si O O O O Si Si O O O O O Si Si O Si O O O O O Si Si Si O Si Si Si Si O O O O O O Si O O O O O O O O O O Si Si Si O O Si O O Si O O O Si O O O Hf O O Hf O O O Hf O O Hf O Hf Hf O O O O Hf Hf Hf O O O Hf Hf O O O O O O O Hf Hf Hf Hf O O Hf Hf O O O O Hf O O Hf Hf O Hf O Hf O O O Hf O O O O O O Hf O O O O O Sm Sm Sm Sr O O O O O O Sr Sr O O Sm Sr O O", "tags": "010010111110011101101110100110101000000001110010011010100001000001101110212112121222212221121112211222222211111112221111121121121212121222221211111111111111111111", "positions_angstrom": [[6.782, 2.084, 7.392], [8.587, 3.828, 13.773], [2.41, 1.189, 8.189], [6.141, 0.869, 5.152], [9.478, 8.41, 12.193], [6.708, 7.78, 6.42], [4.307, 7.492, 11.642], [10.499, 2.045, 10.809], [10.401, 5.099, 9.705], [7.005, 9.958, 13.298], [3.354, 4.218, 12.572], [4.824, 8.987, 5.273], [7.979, 6.825, 6.838], [5.167, 2.424, 11.905], [4.822, 6.235, 9.456], [2.077, 9.399, 9.338], [10.348, 5.186, 8.074], [2.466, 0.497, 9.668], [8.376, 7.159, 9.778], [9.706, 1.882, 7.794], [1.439, 1.312, 10.602], [9.356, 8.179, 10.568], [8.89, 5.648, 10.08], [5.014, 4.557, 7.589], [5.27, 0.974, 11.111], [10.426, 5.354, 6.458], [1.465, 5.712, 6.006], [2.212, 4.752, 13.61], [6.902, 7.267, 10.545], [2.702, 5.34, 8.284], [0.001, 3.534, 10.189], [10.083, 3.88, 5.902], [1.996, 6.361, 13.462], [9.359, 0.531, 8.629], [7.016, 2.098, 5.779], [4.957, 0.007, 5.88], [5.346, 5.989, 5.33], [6.513, 0.741, 8.249], [1.21, 9.049, 7.912], [5.143, 7.518, 5.94], [9.977, 2.309, 6.248], [8.374, 9.552, 12.498], [10.101, 2.029, 12.368], [1.021, 6.007, 10.429], [9.336, 6.486, 5.963], [7.905, 10.429, 8.267], [3.825, 0.465, 10.542], [2.366, 6.455, 7.157], [0.948, 1.643, 5.913], [5.888, 10.45, 12.183], [6.148, 1.144, 9.767], [7.331, 5.355, 7.028], [10.401, 2.366, 14.947], [8.602, 1.874, 5.439], [4.039, 3.787, 10.052], [1.222, 7.476, 7.702], [6.362, 3.542, 5.379], [3.753, 7.246, 6.803], [2.174, 0.802, 6.593], [5.424, 6.651, 10.889], [5.979, 4.816, 6.308], [10.334, 9.829, 8.188], [5.356, 10.391, 7.478], [4.13, 4.898, 8.905], [1.809, 9.721, 6.565], [0.548, 8.764, 12.527], [4.577, 3.9, 11.589], [3.577, 0.885, 5.772], [9.429, 1.015, 10.151], [5.651, 5.164, 11.721], [10.011, 3.147, 13.549], [8.545, 7.534, 8.158], [7.661, 5.668, 22.022], [0.637, 4.789, 18.208], [2.409, 6.788, 22.318], [4.716, 7.129, 17.792], [5.781, 4.299, 19.227], [9.411, 1.536, 22.319], [9.314, 9.506, 20.003], [7.659, 8.195, 21.829], [9.402, 4.384, 19.987], [4.159, 4.204, 23.418], [4.151, 2.947, 21.835], [5.909, 8.16, 23.781], [2.409, 1.539, 22.319], [0.722, 2.203, 18.07], [5.911, 6.786, 22.313], [4.158, 9.453, 23.416], [2.412, 5.354, 23.848], [0.84, 10.09, 18.609], [9.556, 8.764, 15.187], [0.656, 8.194, 21.832], [7.598, 8.318, 19.698], [2.39, 0.834, 18.249], [4.132, 3.209, 19.806], [5.912, 5.352, 23.842], [0.657, 2.945, 21.837], [5.67, 0.24, 16.572], [5.847, 0.503, 18.55], [5.91, 1.536, 22.318], [9.41, 2.909, 23.79], [2.407, 8.161, 23.787], [5.909, 0.1, 23.845], [2.41, 0.102, 23.846], [4.159, 0.422, 22.026], [7.659, 2.944, 21.834], [5.972, 6.952, 20.186], [9.471, 5.862, 18.43], [7.699, 3.254, 19.653], [0.743, 3.414, 19.736], [4.304, 8.067, 19.586], [2.405, 7.5, 20.071], [0.094, 7.478, 17.996], [0.659, 9.45, 23.417], [7.66, 9.449, 23.415], [9.41, 0.099, 23.846], [7.574, 1.807, 18.265], [9.349, 6.992, 20.175], [6.016, 4.729, 15.997], [9.388, 0.508, 18.635], [7.669, 7.058, 17.975], [7.66, 0.42, 22.028], [0.296, 7.309, 14.648], [6.175, 5.636, 17.735], [9.409, 8.158, 23.784], [0.542, 8.341, 19.65], [2.432, 1.748, 20.146], [7.661, 4.202, 23.414], [2.557, 4.324, 19.838], [9.409, 5.352, 23.844], [5.88, 1.852, 20.211], [0.66, 4.201, 23.421], [4.181, 2.059, 18.115], [5.908, 2.912, 23.786], [6.51, 8.686, 14.222], [0.66, 0.418, 22.027], [0.662, 5.666, 22.028], [2.408, 2.911, 23.791], [9.412, 6.785, 22.315], [4.151, 8.196, 21.832], [9.405, 1.866, 20.148], [4.159, 5.67, 22.027], [7.382, 0.626, 14.367], [5.849, 9.457, 19.878], [2.075, 7.488, 11.498], [0.886, 3.877, 16.316], [0.496, 10.493, 15.299], [7.971, 2.587, 15.88], [2.43, 0.84, 16.221], [2.661, 4.177, 15.069], [8.008, 4.454, 17.886], [1.706, 8.623, 15.237], [3.75, 9.798, 18.493], [10.339, 5.698, 15.716], [3.924, 8.892, 16.079], [7.322, 5.84, 13.833], [9.344, 0.509, 16.614], [9.286, 7.052, 13.085], [7.692, 9.564, 16.021], [4.395, 2.406, 15.712], [7.631, 9.807, 18.231], [0.758, 4.147, 13.227]]}, "structure_after_r2SCAN": {"cell_angstrom": [10.5, 10.5, 29.0], "elements": "O O O O Si O O Si Si Si O O Si O O O O Si Si O O O O O Si Si O Si O O O O O Si Si Si O Si Si Si Si O O O O O O Si O O O O O O O O O O Si Si Si O O Si O O Si O O O Si O O O Hf O O Hf O O O Hf O O Hf O Hf Hf O O O O Hf Hf Hf O O O Hf Hf O O O O O O O Hf Hf Hf Hf O O Hf Hf O O O O Hf O O Hf Hf O Hf O Hf O O O Hf O O O O O O Hf O O O O O Sm Sm Sm Sr O O O O O O Sr Sr O O Sm Sr O O", "tags": "010010111110011101101110100110101000000001110010011010100001000001101110212112121222212221121112211222222211111112221111121121121212121222221211111111111111111111", "positions_angstrom": [[6.782, 2.084, 7.392], [8.512, 4.007, 13.578], [2.41, 1.189, 8.189], [6.141, 0.869, 5.152], [9.521, 8.514, 12.109], [6.708, 7.78, 6.42], [4.404, 7.573, 11.636], [10.505, 2.067, 10.792], [10.422, 5.106, 9.703], [7.036, 10.009, 13.242], [3.287, 4.318, 12.438], [4.824, 8.987, 5.273], [7.979, 6.825, 6.838], [5.128, 2.459, 11.914], [4.782, 6.249, 9.47], [2.092, 9.412, 9.32], [10.348, 5.186, 8.074], [2.468, 0.515, 9.668], [8.414, 7.158, 9.772], [9.706, 1.882, 7.794], [1.437, 1.315, 10.599], [9.426, 8.189, 10.494], [8.917, 5.649, 10.082], [5.014, 4.557, 7.589], [5.261, 1.011, 11.11], [10.426, 5.354, 6.458], [1.465, 5.712, 6.006], [2.201, 4.948, 13.482], [6.934, 7.255, 10.501], [2.702, 5.34, 8.284], [0.025, 3.535, 10.143], [10.083, 3.88, 5.902], [1.988, 6.547, 13.352], [9.359, 0.531, 8.629], [7.016, 2.098, 5.779], [4.957, 0.007, 5.88], [5.346, 5.989, 5.33], [6.513, 0.741, 8.249], [1.21, 9.049, 7.912], [5.143, 7.518, 5.94], [9.977, 2.309, 6.248], [8.283, 9.526, 12.311], [10.152, 2.14, 12.357], [1.059, 6.004, 10.388], [9.336, 6.486, 5.963], [7.905, 10.429, 8.267], [3.82, 0.483, 10.539], [2.366, 6.455, 7.157], [0.948, 1.643, 5.913], [5.845, 10.494, 12.191], [6.136, 1.169, 9.759], [7.331, 5.355, 7.028], [10.286, 2.632, 14.866], [8.602, 1.874, 5.439], [4.068, 3.752, 10.006], [1.222, 7.476, 7.702], [6.362, 3.542, 5.379], [3.753, 7.246, 6.803], [2.174, 0.802, 6.593], [5.456, 6.67, 10.876], [5.979, 4.816, 6.308], [10.334, 9.829, 8.188], [5.356, 10.391, 7.478], [4.13, 4.898, 8.905], [1.809, 9.721, 6.565], [0.557, 8.997, 12.406], [4.566, 3.938, 11.551], [3.577, 0.885, 5.772], [9.434, 1.028, 10.149], [5.65, 5.176, 11.679], [9.951, 3.353, 13.441], [8.545, 7.534, 8.158], [7.748, 6.183, 21.868], [0.738, 5.257, 18.079], [2.497, 7.302, 22.165], [4.813, 7.692, 17.645], [5.827, 4.809, 19.095], [9.499, 2.05, 22.166], [9.432, 10.002, 19.881], [7.746, 8.709, 21.676], [9.482, 4.886, 19.819], [4.247, 4.718, 23.265], [4.238, 3.462, 21.682], [5.997, 8.674, 23.628], [2.496, 2.053, 22.166], [0.734, 2.617, 17.969], [5.999, 7.3, 22.16], [4.246, 9.967, 23.262], [2.5, 5.868, 23.694], [0.973, 10.548, 18.524], [9.63, 9.022, 14.972], [0.744, 8.708, 21.678], [7.689, 8.827, 19.583], [2.476, 1.296, 18.112], [4.195, 3.709, 19.656], [6.0, 5.866, 23.688], [0.745, 3.459, 21.683], [5.835, 0.786, 16.421], [5.935, 1.009, 18.429], [5.998, 2.051, 22.164], [9.498, 3.423, 23.636], [2.494, 8.675, 23.634], [5.997, 0.615, 23.691], [2.498, 0.617, 23.692], [4.246, 0.936, 21.872], [7.746, 3.458, 21.68], [6.075, 7.459, 20.01], [9.58, 6.348, 18.209], [7.774, 3.775, 19.492], [0.802, 3.899, 19.613], [4.392, 8.592, 19.443], [2.498, 8.002, 19.918], [0.174, 7.995, 17.798], [0.747, 9.964, 23.263], [7.748, 9.963, 23.261], [9.498, 0.613, 23.693], [7.708, 2.334, 18.1], [9.43, 7.484, 19.986], [6.018, 5.306, 15.885], [9.515, 0.994, 18.53], [7.739, 7.663, 17.727], [7.748, 0.934, 21.874], [0.377, 7.566, 14.585], [6.242, 6.164, 17.621], [9.496, 8.672, 23.631], [0.629, 8.801, 19.496], [2.522, 2.229, 19.988], [7.749, 4.717, 23.261], [2.621, 4.81, 19.721], [9.496, 5.866, 23.69], [5.969, 2.36, 20.041], [0.748, 4.715, 23.267], [4.229, 2.562, 17.948], [5.996, 3.426, 23.632], [6.511, 8.796, 14.219], [0.748, 0.932, 21.873], [0.749, 6.181, 21.874], [2.496, 3.426, 23.638], [9.499, 7.3, 22.161], [4.239, 8.711, 21.678], [9.489, 2.373, 20.022], [4.246, 6.185, 21.873], [7.549, 0.689, 14.201], [5.917, 9.971, 19.774], [2.119, 7.654, 11.351], [0.859, 4.171, 16.196], [0.548, 10.805, 15.039], [7.902, 2.589, 15.651], [2.48, 1.281, 16.068], [2.697, 4.471, 14.944], [8.033, 5.033, 17.783], [1.814, 8.88, 15.082], [3.873, 10.313, 18.331], [10.217, 6.074, 15.73], [4.029, 9.305, 15.91], [7.36, 6.108, 13.874], [9.441, 0.738, 16.51], [9.409, 7.174, 13.024], [7.803, 9.636, 16.07], [4.401, 2.802, 15.588], [7.701, 10.361, 18.212], [0.718, 4.353, 13.19]]}, "notes_on_the_results": {"known_limit": "Where our DFT code holds a lanthanide's 4f shell in the core, it uses pslibrary's PAW files with an added f projector. That projector was set by agreement with VASP, so a repeat in VASP isn't wholly independent. "}, "run_times": ["melt and quench of 2 cells with the learned potential PET-MAD, 64 runs (162 atoms): 2,085 to 5,682 s each on 4 vCPUs (AMD EPYC, Intel Xeon).", "r²SCAN relaxation in our DFT code, 128 runs (162 atoms): 158 to 825 s each on 16 vCPUs (AMD EPYC, Intel Xeon).", "HSE06 single point in our DFT code, 4 runs (162 atoms): 717 to 1,024 s each on 16 vCPUs (Intel Xeon)."]}